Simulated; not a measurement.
{"formula": "C12H13ClO", "space_group": "Cc", "property": "refractive index and optical absorption", "method": {"name": "r²SCAN+rVV10 by independent particles, moved to HSE06's gap, without excitons, local fields, phonons or spin–orbit coupling", "program": "dft", "known_error": "In our tests on three crystals of molecules or rare-gas atoms the refractive index was 6 to 9% too high, partly because their relaxed cells are denser than the measured ones."}, "notes": ["Local fields, which are strong in a molecule or a molecular ion, would lower the index most along its bonds, and can halve the birefringence, though they hardly changed a carbonate's.", "The onsets rest on HSE06's gap, which is too narrow in such crystals, and leave out excitons, which lower a real edge and so take back much of that error, or reverse it. In our two tests, that gap lay 0.3 and 0.4 eV above the measured edge of absorption.", "Coordinates of k are in the reciprocal axes of the conventional cell.", "The remaining notes are on the crystal's structure and ground state.", "In a crystal of molecules, the gap in r²SCAN+rVV10 was typically 35 to 45% narrower than by G₀W₀ in our tests."], "values": {"refractive_index_at_long_wavelengths": 1.76, "electronic_permittivity": 3.1, "refractive_index_at_589_nm": 1.83, "refractive_index_at_589_nm_by_polarisation": {"along b": 1.66, "at 27° from a": 1.72, "at 56° from c": 2.07}, "birefringence_at_long_wavelengths": 0.328, "birefringence_at_589_nm": 0.41, "abbe_number": 14, "onset_of_direct_absorption_at_1_per_μm_eV": 3.8, "onset_above_band_gap_eV": 0.0, "onset_of_direct_absorption_at_10_per_μm_eV": 3.85, "direct_absorption_at_589_nm_per_μm": 0, "efficiency_of_an_ideal_solar_cell_0.5_μm_thick_by_direct_absorption_percent": 0.2}, "structure": {"cell": {"a": 11.262, "b": 18.652, "c": 5.808, "beta": 119.13}, "sites": [["C", "4a", 0, 0.0656, 0], ["C", "4a", 0.0373, 0.1376, 0.6182], ["C", "4a", 0.0486, 0.3235, 0.7914], ["C", "4a", 0.0661, 0.4268, 0.5251], ["C", "4a", 0.1296, 0.0815, 0.0421], ["C", "4a", 0.1318, 0.3593, 0.6826], ["C", "4a", 0.1491, 0.1166, 0.8517], ["C", "4a", 0.221, 0.316, 0.619], ["C", "4a", 0.2877, 0.3536, 0.8349], ["C", "4a", 0.3469, 0.2418, 0.4995], ["C", "4a", 0.3884, 0.4138, 0.2641], ["C", "4a", 0.4047, 0.3767, 0.0708], ["H", "4a", 0.026, 0.3614, 0.909], ["H", "4a", 0.0526, 0.1654, 0.4709], ["H", "4a", 0.0431, 0.4649, 0.6411], ["H", "4a", 0.1017, 0.2776, 0.9147], ["H", "4a", 0.1329, 0.4528, 0.4636], ["H", "4a", 0.2512, 0.1266, 0.8858], ["H", "4a", 0.2866, 0.4254, 0.2296], ["H", "4a", 0.3273, 0.2046, 0.3415], ["H", "4a", 0.3955, 0.2139, 0.6889], ["H", "4a", 0.4108, 0.286, 0.5012], ["H", "4a", 0.4511, 0.1955, 0.1316], ["H", "4a", 0.4696, 0.0854, 0.8486], ["H", "4a", 0.4869, 0.4623, 0.6496], ["O", "4a", 0.2157, 0.2686, 0.4454], ["Cl", "4a", 0.27, 0.056, 0.3361]], "relaxed_in": "r²SCAN+rVV10", "starting_structure": "a measured one from the Crystallography Open Database"}, "ground_state": {"method": "r²SCAN+rVV10", "program": "dft", "energy_above_hull_meV_per_atom": 256, "magnetic_order": "none"}, "notes_on_the_results": {"notes": ["Every transition is moved up by 0.74 eV, which makes the least direct gap 3.80 eV, as in HSE06. That is also its band gap.", "The transition across r²SCAN+rVV10's least direct gap, at a point near k = (0.46, 0.89, −0.43), is weak: its Kane energy 2|p|²/m is 0.20 eV, as a mean over polarisations. The first transition at that point whose mean Kane energy is 1 eV or more lies 0.09 eV higher. But absorption is strong just above that gap, so the transition across the least direct gap doesn't describe the edge.", "Some polarisation reaches 1 per μm at 3.80 eV, and at 3.92 eV all of them do, a spread of 0.11 eV. The first polarisation lies along b and the last at 22° from a, 90° apart.", "Up to 11 eV, the mean ε₂, smoothed by 0.1 eV, has peaks of 6.0 at 4.0 eV, 2.9 at 5.9 eV, 1.3 at 8.2 eV and 2.6 at 10.0 eV."]}, "run_times": {"this_property": ["HSE06 single point with band energies (54 atoms, 10 k-points, bands at 7 k-points): 40 s on 16 vCPUs (AMD EPYC).", "r²SCAN+rVV10 single point with independent-particle optics (54 atoms, 45 k-points, 204 bands, k·p interpolation between the k-points): 44 s on 16 vCPUs (AMD EPYC).", "r²SCAN+rVV10 single point with independent-particle optics (54 atoms, 45 k-points, 1 k-point for the optics, 76 empty bands): 46 s on 16 vCPUs (AMD EPYC).", "Together these used 35 vCPU-minutes."]}}